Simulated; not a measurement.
{"formula": "In2GaF5", "space_group": "C2/c", "property": "point defect", "of": {"defect": "interstitial In"}, "method": {"name": "r²SCAN+rVV10 supercell at one k-point, searched from several starting structures in PBEsol, corrected for its size, and set against HSE06's band edges", "program": "VASP 6.6.1, with our DFT code for the band edges and the permittivity, and pydefect 0.10.1 for the correction"}, "notes": ["Charges from +1 to −1 were calculated, in a supercell of 80 atoms whose images lie 10.8 Å apart. There, at one mean-value k-point, away from Γ, VASP relaxed six defect structures with PBEsol, and then, with r²SCAN+rVV10, the best at each charge that the defect held. A relaxation stops, often at its first step in the second functional, once it is predicted to gain under 4 meV more in the first or 8 meV in the second, and that gain is counted. One that runs out of steps may have up to 50 meV left. The size correction (after Kumagai and Oba) uses a static permittivity of 12 to 40 by axis.", "Only its likeliest places were calculated, so a lower one may have been missed. Only the nearest neighbours are listed, so longer bonds may be left out.", "The remaining notes are on the crystal's structure and ground state.", "The gap of a halide in r²SCAN+rVV10 is typically 25 to 35% too narrow, by our tests."], "caution": "Some of these results are doubtful; see the notes after them.", "values": {"stable_charges": null, "transition_levels": null, "formation_energy_with_fermi_level_at_valence_band_top_eV": null, "formation_energy_with_fermi_level_in_mid_gap_eV": null}, "structure": {"cell": {"a": 17.785, "b": 4.967, "c": 7.229, "beta": 123.61}, "sites": [["In", "8f", 0.1591, 0.5361, 0.5122], ["Ga", "4a", 0, 0, 0], ["F", "4e", 0, 0.8447, 0.25], ["F", "8f", 0.062, 0.3107, 0.1622], ["F", "8f", 0.111, 0.1574, 0.6039]], "relaxed_in": "r²SCAN+rVV10", "starting_structure": "a calculated one from the Alexandria database"}, "ground_state": {"method": "r²SCAN+rVV10", "program": "our DFT code", "energy_above_hull_meV_per_atom": 35, "magnetic_order": "none"}, "notes_on_the_results": {"notes": ["The band edges are HSE06's, by our DFT code, 2.9 eV apart. Aligned by the mean electrostatic potential, HSE06's valence-band top lies 0.22 eV below r²SCAN+rVV10's, and its conduction-band bottom 0.29 eV above r²SCAN+rVV10's, whose gap is 2.39 eV with the supercell's settings. Unless it is said below, a deep level stays put while those edges move, so its depth changes by that edge's shift.", "The defect's levels aren't settled, since at a charge of −1 the whole cell rearranged. Started from the same rearrangement, the perfect supercell gains nothing that matters in PBEsol, so the rearrangement is the defect's own, and reaches too far for this cell.", "The study goes on without counting those runs of the defect, so none of the numbers below is settled. That leaves no calculated state at a charge of −1, though one there may be stable. It may lie far lower, so any formation energy below may be far too high, and any charge beyond those that were calculated is a guess. As the Fermi level rises through the gap, the defect's charge goes from +1 to 0. (+1/0) isn't settled: at a charge of 0, the search for a trapped electron found only one that has at most a quarter of its orbital on any one atom, and whose depth this method can't give. Such a carrier can still be a small polaron that one atom shares with its neighbours. By r²SCAN or r²SCAN+rVV10, with the self-interaction taken out, most that we examined had over two thirds of their orbital on seven atoms. It isn't known whether the defect can turn negative.", "At a charge of +1, it has 3 F at 2.29 to 2.70 Å, and one In atom has moved 1.2 Å away from it.", "Formation energy, not settled: 0.52 eV with the Fermi level in mid-gap (−0.94 eV at the valence-band top and 1.95 eV or less at the conduction-band bottom), under the conditions of growth that favour the defect most, with a chemical potential, counted from the element at 0 K, of 0.00 eV for In, in equilibrium with elemental In. Where the energy is below zero, the defect would form until it had moved the Fermi level. These energies put the crystal 35 meV per atom above its competing phases of other formulas, so it is taken as level with them, which narrows the chemical potentials' range or fixes them.", "At a charge of −1 at least one starting structure didn't settle, or rearranged the whole cell, and is left out.", "These further numbers aren't settled. A state at a charge of −1 isn't counted, since the whole cell rearranged. A state at a charge of 0 isn't counted, since a carrier might trap itself more deeply. If they are counted, then by r²SCAN+rVV10's own states, at +1, 0 and −1, (+1/−1) lies 0.91 eV below the conduction-band bottom, and the metastable (+1/0) lies 0.87 eV below the conduction-band bottom. At a charge of 0 the search for a trapped electron found one that is bound by 1.00 eV, but only 20% of it lies on its leading atom. The distortion that traps the electron costs 0.70 eV, so that its light would peak at 1.22 eV.", "The remaining notes are on the crystal's structure and ground state.", "The crystal's relaxation moved far from the starting structure."], "on_the_method": {"known_error": "This sort of defect wasn't checked systematically, but donors' levels deeper than 0.1 eV were 0.4 eV from measured ones on average, and anion vacancies' 0.6 eV; formation energies were 0.5 eV off for Schottky and Frenkel pairs, nearly all in halides, and a like calculation of neutral oxygen vacancies was 0.8 eV off."}}, "run_times": {"this_property": ["Our DFT code, r²SCAN single point (16 atoms, 50 k-points): 10 s on 4 vCPUs (AMD EPYC).", "Our DFT code, r²SCAN single point (16 atoms, 160 k-points): 9 s on 16 vCPUs (AMD EPYC).", "Our DFT code, r²SCAN single point with band energies (16 atoms, 50 k-points, bands at 102 k-points): 12 s on 16 vCPUs (AMD EPYC).", "Our DFT code, r²SCAN single point with band energies, 2 runs (16 atoms, 50 k-points): 13 s (bands at 17 k-points) and 16 s (bands at 31 k-points) on 4 vCPUs (AMD EPYC).", "Our DFT code, HSE06 single point with band energies (16 atoms, 50 k-points, bands at 4 k-points): 2.8 min on 16 vCPUs (AMD EPYC).", "Our DFT code, r²SCAN single point with band energies (16 atoms, 72 k-points, bands at 4 k-points): 13 s on 4 vCPUs (AMD EPYC).", "Our DFT code, r²SCAN DFPT Γ-point phonons, permittivity and Born charges with their ground state (16 atoms, 72 k-points, further k-points of its own for the field's response): 65 s on 16 vCPUs (AMD EPYC).", "pydefect, finite-size charge corrections, 15 runs: 2 to 6 s each on 4 vCPUs (AMD EPYC), summing to 54 s.", "Its runs, timed or not, include those on the perfect crystal, and any on an element, but not those behind its hull of competing phases."]}}